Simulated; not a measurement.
{"material": "amorphous SiO₂/largely crystalline HfO₂ with an oxide layer of 75% Dy and 25% Ge", "family": "dipole layers between amorphous silica and largely crystalline hafnia", "design": {"dopant": "Ge", "codopant": "Dy", "share": 75}, "added_cations_1e14_per_cm2": {"Dy": 5.44, "Ge": 1.81}, "method": "Learned potentials made this structure. NEP89 quenched the two films, and PET-MAD relaxed them, and then, with every mass set to 25 u, melted the middle of the stack at 5000 K, held it at 3200 K for 4.5 ps, cooled it to 1400 K in 9 ps and then to 100 K, and relaxed it. r²SCAN in our DFT code at 500 eV (PAW, Γ point, dipole correction) then relaxed it for up to 12 steps, towards 0.12 eV/Å. Atoms tagged 0 stayed where the potentials put them, and those tagged 2 moved as one body. The undoped stacks' and crystalline oxides' values were calculated beforehand in our DFT code, with the same PAW files. A threshold shift is the vacuum step of a blank, which is the same stack with a layer of HfO₂, less this stack's. The learned potential is poor for open 4f shells, so it melted Y in place of Dy, and only the DFT relaxation tells the two apart. There Dy is trivalent, with its 4f electrons held in the core, so their levels are left out of the gap.", "check_against_measurements": "This method missed its check: for six elements, differences between mean shifts were 0.32 V off, where 0.25 was allowed and predicting no change gives 0.44. That supports a large change's direction, and not its size. The other quantities are unchecked. Measured with Dy alone, in other stacks: about −0.25 V from a 1 nm cap, of which an unknown share reached the interface (Van Elshocht et al., Journal of Vacuum Science and Technology B 27, 209, 2009). No measured shift was compared for Ge.", "limits": "There is no silicon channel, gate metal or fixed charge, and the layer was put at the interface by hand. The potentials have no explicit long-range electrostatics. PET-MAD's energies favour large dipoles more than r²SCAN's do, so it probably exaggerates differences between layers. The slab's free faces can set its gap. The melt's height is fixed by an assumed volume for each oxide, which the added thickness mostly repeats.", "note": "This is one small glass. Its step scatters from glass to glass by 0.6 to 1.2 V, depending on the layer, so only the mean of many is a prediction. A state's shares are as our DFT code divides it among the atoms, and another division would give other shares.", "caution": "Some of these results are doubtful; see the notes after them.", "zero_of_the_shifts": "The blank only adds HfO₂ to HfO₂, which should shift nothing, yet its vacuum step lies 0.26 ± 0.05 V from that of the stack with no layer, for an unknown cause. So the zero of these shifts is unsure by about that much, and those from the blank were mostly more negative than the measured ones.", "threshold_shift_of_all_cells_V": {"mean": -0.312, "standard_error": 0.073, "cells": 125, "mean_from_the_stack_with_no_layer": -0.043}, "r2SCAN": {"vacuum_step_hafnia_less_silica_eV": -0.838, "slab_gap_eV": 3.767, "highest_filled_state_shares": {"Si": 0.0, "O": 0.96, "Hf": 0.04, "Ge": 0.0, "Dy": 0.0}, "lowest_empty_state_shares": {"Si": 0.01, "O": 0.5, "Hf": 0.32, "Ge": 0.14, "Dy": 0.03}, "threshold_shift_V": -0.558, "largest_force_left_eV_per_angstrom": 0.113, "dopants": {"Dy": {"effective_coordination_number": 5.22, "oxygen_bond_angstrom": 2.251, "share_of_its_oxygens_on_Si": 0.36, "share_of_its_oxygens_on_Hf": 0.56}, "Ge": {"effective_coordination_number": 3.96, "oxygen_bond_angstrom": 1.759, "share_of_its_oxygens_on_Si": 0.38, "share_of_its_oxygens_on_Hf": 0.38}}, "Si_O_Si_bridges": 43, "oxygens_on_one_Si": 10, "O_O_bonds": 0}, "structure_from_the_learned_potentials": {"cell_angstrom": [10.5, 10.5, 29.0], "elements": "Si O O Si O O O O O O O O O O Si O O O O Si O Si O Si O O O Si O O Si O Si Si O O O O O Si O O Si Si Si Si Si O O O O O O Si Si O O O Si Si Si Si O O O O O O Si Si O O O O Hf O O Hf Hf O O Hf O O O O O Hf Hf O O Hf Hf O O Hf O O O O O Hf O O O Hf Hf Hf O O Hf O O O Hf O O O O O O O O Hf O Hf Hf Hf Hf O O O O O O O O Hf Hf Hf Hf O O O O O Ge O O O O Dy O O O O O Dy O Dy O Dy Ge Dy Dy", "tags": "100111110011010010000000101011011001100100010100000110010011110011111001221221222221111112221121211121212221121212221122112211212111221212221111111111111111111111111", "positions_angstrom": [[5.676, 5.395, 9.845], [6.033, 1.217, 6.278], [3.886, 8.082, 8.594], [3.46, 5.956, 11.753], [1.194, 0.436, 11.465], [10.034, 7.028, 11.389], [0.029, 0.968, 9.057], [6.688, 4.274, 10.296], [4.447, 2.524, 8.005], [1.002, 2.716, 5.242], [3.534, 5.566, 13.302], [7.228, 2.169, 11.549], [8.086, 0.843, 7.964], [1.394, 7.79, 9.672], [3.244, 1.565, 8.535], [6.092, 9.52, 7.81], [1.879, 5.952, 11.42], [9.304, 9.105, 8.013], [6.905, 5.936, 6.007], [1.547, 9.244, 5.845], [5.449, 5.414, 8.257], [9.769, 4.477, 8.474], [0.288, 3.91, 7.374], [2.596, 6.413, 5.968], [5.893, 1.034, 13.61], [10.462, 9.365, 5.566], [9.094, 10.228, 10.419], [6.982, 0.121, 6.981], [2.07, 9.302, 15.691], [4.25, 5.146, 10.618], [2.14, 1.703, 5.856], [8.536, 4.386, 12.129], [7.654, 9.084, 13.46], [4.805, 9.402, 8.782], [7.857, 9.764, 5.912], [8.919, 3.493, 9.457], [4.561, 9.305, 14.369], [8.753, 5.523, 7.784], [1.642, 5.239, 5.37], [2.467, 1.458, 11.698], [5.622, 3.816, 6.106], [9.032, 7.354, 5.949], [8.516, 5.862, 6.22], [7.369, 1.44, 13.0], [4.952, 2.414, 6.454], [10.309, 0.846, 10.707], [9.152, 8.893, 6.378], [4.192, 6.049, 5.949], [2.104, 0.169, 5.304], [2.278, 7.878, 5.263], [9.487, 4.816, 5.359], [2.947, 1.831, 10.143], [4.072, 7.524, 11.85], [5.515, 5.344, 6.621], [2.284, 7.912, 8.346], [5.309, 9.368, 10.336], [2.138, 6.531, 7.523], [2.01, 1.713, 7.492], [9.217, 0.015, 8.8], [4.458, 0.366, 13.902], [0.728, 6.516, 10.42], [8.015, 3.478, 10.869], [3.814, 0.082, 8.372], [1.738, 9.137, 7.449], [0.222, 5.355, 9.471], [9.804, 2.157, 11.454], [6.167, 6.863, 10.384], [3.562, 0.566, 12.554], [5.54, 8.062, 11.268], [0.465, 4.179, 5.784], [3.65, 2.209, 5.507], [3.68, 1.129, 15.21], [7.32, 10.158, 23.692], [2.072, 3.147, 23.709], [7.698, 8.014, 19.692], [2.072, 10.151, 23.697], [4.516, 6.644, 23.758], [1.709, 8.391, 19.569], [5.944, 3.147, 22.218], [9.76, 3.151, 23.755], [7.32, 3.154, 23.686], [0.699, 10.152, 22.226], [9.761, 6.654, 23.749], [9.658, 0.193, 16.466], [1.938, 0.828, 17.701], [9.116, 1.787, 18.686], [4.201, 7.138, 16.049], [5.399, 3.304, 18.225], [7.852, 5.846, 17.205], [2.072, 6.654, 23.708], [4.516, 3.142, 23.753], [0.702, 3.153, 22.234], [0.057, 4.89, 19.404], [0.195, 3.177, 15.411], [10.085, 4.902, 21.94], [4.817, 8.788, 19.121], [2.108, 8.399, 21.746], [0.819, 10.296, 20.097], [6.08, 10.137, 20.023], [6.667, 1.866, 17.652], [7.356, 8.401, 21.741], [5.852, 8.361, 16.0], [10.083, 8.403, 21.934], [8.23, 4.428, 15.785], [2.111, 4.904, 21.753], [8.614, 8.402, 23.323], [3.364, 1.394, 23.331], [7.361, 1.257, 19.543], [5.882, 7.231, 20.058], [7.358, 4.909, 21.737], [2.374, 1.444, 19.676], [4.515, 10.144, 23.756], [9.478, 4.374, 17.797], [9.761, 10.152, 23.749], [8.611, 1.402, 23.32], [7.355, 1.402, 21.734], [3.961, 4.072, 16.808], [0.755, 6.691, 20.131], [10.084, 1.405, 21.936], [4.828, 1.395, 21.934], [3.269, 9.925, 19.706], [6.217, 5.065, 18.002], [4.834, 4.898, 21.943], [3.364, 8.394, 23.331], [6.29, 2.906, 20.03], [3.195, 5.84, 17.215], [8.612, 4.902, 23.323], [10.153, 0.074, 18.403], [5.946, 10.148, 22.223], [0.886, 3.103, 20.016], [3.782, 2.589, 19.177], [3.273, 7.395, 18.712], [2.108, 1.407, 21.746], [4.832, 8.396, 21.94], [1.36, 5.231, 17.928], [7.321, 6.653, 23.702], [5.483, 3.806, 14.17], [0.702, 6.652, 22.231], [5.95, 6.648, 22.228], [3.367, 4.895, 23.336], [0.152, 5.072, 16.093], [4.486, 9.722, 17.214], [0.52, 8.728, 17.989], [7.211, 9.366, 14.981], [0.927, 7.95, 13.827], [8.707, 6.451, 19.116], [3.01, 0.0, 16.524], [2.087, 2.721, 12.674], [8.856, 8.002, 13.701], [6.525, 8.365, 12.515], [8.135, 10.493, 12.853], [3.51, 3.689, 14.554], [8.563, 9.836, 19.338], [2.055, 5.736, 15.548], [6.631, 8.245, 17.87], [6.825, 6.651, 15.564], [8.243, 2.337, 14.056], [10.29, 3.292, 13.196], [9.619, 6.794, 16.366], [3.019, 7.622, 14.284], [10.205, 5.446, 13.934], [7.187, 4.899, 13.996], [10.178, 6.991, 13.111], [8.761, 2.339, 16.405], [10.384, 8.75, 15.762]]}, "structure_after_r2SCAN": {"cell_angstrom": [10.5, 10.5, 29.0], "elements": "Si O O Si O O O O O O O O O O Si O O O O Si O Si O Si O O O Si O O Si O Si Si O O O O O Si O O Si Si Si Si Si O O O O O O Si Si O O O Si Si Si Si O O O O O O Si Si O O O O Hf O O Hf Hf O O Hf O O O O O Hf Hf O O Hf Hf O O Hf O O O O O Hf O O O Hf Hf Hf O O Hf O O O Hf O O O O O O O O Hf O Hf Hf Hf Hf O O O O O O O O Hf Hf Hf Hf O O O O O Ge O O O O Dy O O O O O Dy O Dy O Dy Ge Dy Dy", "tags": "100111110011010010000000101011011001100100010100000110010011110011111001221221222221111112221121211121212221121212221122112211212111221212221111111111111111111111111", "positions_angstrom": [[5.664, 5.405, 9.835], [6.033, 1.217, 6.278], [3.886, 8.082, 8.594], [3.448, 5.968, 11.711], [1.249, 0.399, 11.407], [9.991, 7.041, 11.285], [0.045, 0.974, 9.007], [6.668, 4.286, 10.287], [4.447, 2.524, 8.005], [1.002, 2.716, 5.242], [3.54, 5.572, 13.247], [7.303, 2.161, 11.435], [8.086, 0.843, 7.964], [1.387, 7.806, 9.66], [3.244, 1.565, 8.535], [6.092, 9.52, 7.81], [1.865, 5.982, 11.394], [9.304, 9.105, 8.013], [6.905, 5.936, 6.007], [1.547, 9.244, 5.845], [5.449, 5.414, 8.257], [9.769, 4.477, 8.474], [0.288, 3.91, 7.374], [2.596, 6.413, 5.968], [5.969, 1.083, 13.476], [10.462, 9.365, 5.566], [9.149, 10.221, 10.4], [6.982, 0.121, 6.981], [2.13, 9.417, 15.477], [4.227, 5.158, 10.574], [2.14, 1.703, 5.856], [8.572, 4.415, 12.03], [7.71, 9.134, 13.36], [4.805, 9.402, 8.782], [7.857, 9.764, 5.912], [8.901, 3.476, 9.401], [4.621, 9.375, 14.211], [8.753, 5.523, 7.784], [1.642, 5.239, 5.37], [2.479, 1.473, 11.644], [5.622, 3.816, 6.106], [9.032, 7.354, 5.949], [8.516, 5.862, 6.22], [7.451, 1.468, 12.898], [4.952, 2.414, 6.454], [10.366, 0.84, 10.662], [9.152, 8.893, 6.378], [4.192, 6.049, 5.949], [2.104, 0.169, 5.304], [2.278, 7.878, 5.263], [9.487, 4.816, 5.359], [2.926, 1.888, 10.105], [4.087, 7.531, 11.809], [5.515, 5.344, 6.621], [2.284, 7.912, 8.346], [5.321, 9.384, 10.326], [2.138, 6.531, 7.523], [2.01, 1.713, 7.492], [9.231, 0.021, 8.787], [4.535, 0.429, 13.754], [0.718, 6.523, 10.378], [8.015, 3.505, 10.8], [3.814, 0.082, 8.372], [1.738, 9.137, 7.449], [0.243, 5.327, 9.461], [9.905, 2.166, 11.396], [6.174, 6.865, 10.369], [3.639, 0.611, 12.415], [5.556, 8.075, 11.242], [0.465, 4.179, 5.784], [3.65, 2.209, 5.507], [3.761, 1.222, 15.033], [7.402, 10.343, 23.431], [2.154, 3.332, 23.448], [7.762, 8.189, 19.443], [2.155, 10.337, 23.436], [4.598, 6.829, 23.497], [1.759, 8.564, 19.327], [6.027, 3.332, 21.957], [9.842, 3.336, 23.494], [7.402, 3.34, 23.424], [0.782, 10.338, 21.964], [9.844, 6.84, 23.488], [9.736, 0.357, 16.218], [1.995, 0.981, 17.454], [9.193, 1.951, 18.464], [4.259, 7.236, 15.884], [5.462, 3.446, 17.989], [7.895, 5.999, 16.993], [2.154, 6.84, 23.447], [4.598, 3.327, 23.492], [0.784, 3.339, 21.973], [0.079, 5.065, 19.204], [0.26, 3.308, 15.293], [10.167, 5.087, 21.679], [4.859, 8.938, 18.926], [2.19, 8.585, 21.484], [0.87, 10.469, 19.844], [6.155, 10.3, 19.772], [6.74, 2.022, 17.411], [7.439, 8.587, 21.479], [5.886, 8.456, 15.818], [10.165, 8.588, 21.673], [8.274, 4.566, 15.571], [2.194, 5.09, 21.491], [8.697, 8.588, 23.061], [3.446, 1.58, 23.07], [7.432, 1.416, 19.298], [5.956, 7.384, 19.83], [7.44, 5.095, 21.475], [2.415, 1.632, 19.423], [4.597, 10.33, 23.495], [9.483, 4.536, 17.609], [9.843, 10.338, 23.487], [8.693, 1.587, 23.058], [7.437, 1.588, 21.473], [3.967, 4.195, 16.603], [0.802, 6.875, 19.882], [10.166, 1.591, 21.674], [4.911, 1.581, 21.673], [3.324, 10.097, 19.468], [6.243, 5.217, 17.764], [4.916, 5.084, 21.682], [3.446, 8.579, 23.07], [6.366, 3.08, 19.774], [3.227, 5.976, 17.046], [8.694, 5.087, 23.062], [10.216, 0.239, 18.146], [6.028, 10.333, 21.962], [0.943, 3.27, 19.772], [3.851, 2.738, 18.944], [3.32, 7.543, 18.516], [2.19, 1.592, 21.485], [4.914, 8.581, 21.679], [1.396, 5.347, 17.753], [7.404, 6.839, 23.44], [5.559, 3.82, 14.012], [0.785, 6.838, 21.97], [6.033, 6.834, 21.967], [3.449, 5.081, 23.075], [0.194, 5.212, 15.938], [4.534, 9.84, 17.016], [0.58, 8.89, 17.742], [7.281, 9.477, 14.867], [0.97, 8.089, 13.614], [8.752, 6.613, 18.899], [3.061, 0.106, 16.327], [2.102, 2.721, 12.627], [8.901, 8.062, 13.6], [6.562, 8.376, 12.465], [8.203, 10.523, 12.733], [3.586, 3.682, 14.434], [8.613, 9.999, 19.044], [2.044, 6.01, 15.43], [6.691, 8.362, 17.652], [6.852, 6.758, 15.33], [8.328, 2.369, 13.932], [10.345, 3.367, 13.102], [9.653, 6.938, 16.174], [3.04, 7.717, 14.141], [10.291, 5.529, 13.784], [7.195, 5.019, 13.82], [10.22, 7.076, 12.995], [8.804, 2.482, 16.22], [10.439, 8.891, 15.552]]}, "notes_on_the_results": {"known_limit": "Where our DFT code holds a lanthanide's 4f shell in the core, it uses pslibrary's PAW files with an added f projector. That projector was set by agreement with VASP, so a repeat in VASP isn't wholly independent. "}, "run_times": ["melt and quench of 2 cells with the learned potential PET-MAD, 64 runs (165 atoms): 2,456 to 5,057 s each on 4 vCPUs (AMD EPYC, Intel Xeon).", "r²SCAN relaxation in our DFT code, 128 runs (165 atoms): 150 to 1,393 s each on 16 vCPUs (AMD EPYC, Intel Xeon).", "HSE06 single point in our DFT code, 3 runs (165 atoms): 461 to 1,679 s each on 16 vCPUs (AMD EPYC, Intel Xeon)."]}